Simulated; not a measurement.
{"formula": "TaVO4", "space_group": "P2/c", "property": "orbital make-up of the electronic states", "method": {"name": "r²SCAN+U (U = 1 eV on V), with Löwdin's projections of the states", "program": "our DFT code", "known_error": "In our tests on eleven compounds of Cr to Ni, VASP's U, which acts on other orbitals than our DFT code's, gave the d states 1 to 9 points more of the valence edge, in one made the lowest empty state another band's, and moved the d states' centre up by up to 0.4 eV and the anion's p down by up to 0.6 in the five where those were compared, while another choice of orbitals often changes a share by 10 to 60% of itself."}, "notes": ["Our DFT code projects the states on free atoms' orbitals, made orthogonal by Löwdin's method, and our own script averages over energy, so counts and shares are approximate.", "A shell's centre is the mean energy of the middle 80% of its filled states, over all its element's atoms, and its marks are the means around their 10% and 90% points. Its count includes its share of the bonds, so a formally empty shell has one too.", "What a shell has below the lowest energy that is counted, as in the 2s bands of N, O and F, is left out, so its count can be short.", "Energies are from the valence-band top, and states are counted down to −12 eV. A shell may have gaps between its marks, so its centre is a mean and needn't be a level. Weight in a distant band can pull a mark far out, and the centre too.", "The U lowers the filled states of the shell that it acts on and raises the empty ones, so these figures depend on its size.", "The shares of the highest filled and the lowest empty state are means over any states that are degenerate with them. Those within 0.3 eV can differ, since a flatter band nearby can outweigh that state.", "The rest of the states lies in shells that aren't named, such as most elements' outer s, or in no orbital, as between the atoms. Most metals' empty p shells aren't projected on, so their neighbours' counts and shares take in part of that weight.", "These states are calculated without spin–orbit coupling, which would split Ta 5d.", "The remaining notes are on the crystal's structure and ground state.", "In our tests on oxides, the gap in r²SCAN with a U missed measured ones by 0.5 eV on average, and was about as often too wide as too narrow.", "r²SCAN+U can choose the wrong magnetic order, or give one to a crystal that really has none."], "caution": "The crystal's structure or ground state is in some doubt; see the notes after the results.", "values": {"filled_shells": {"Ta 5d": {"electrons_per_atom": 2.3, "centre_eV": -5.39, "lower_mark_eV": -6.7, "upper_mark_eV": -2.9}, "V 3d": {"electrons_per_atom": 3.0, "centre_eV": -2.14, "lower_mark_eV": -5.9, "upper_mark_eV": -0.1}, "O 2p": {"electrons_per_atom": 4.9, "centre_eV": -4.14, "lower_mark_eV": -6.3, "upper_mark_eV": -2.3}}, "shares_within_0.3_eV_of_the_valence_band_top_percent": {"V 3d": 77, "O 2p": 18, "Ta 5d": 3, "the rest": 2}, "shares_within_0.3_eV_of_the_conduction_band_bottom_percent": {"V 3d": 82, "Ta 5d": 9, "O 2p": 9, "the rest": 1}, "shares_of_the_highest_filled_state_percent": {"V 3d": 71, "O 2p": 26, "Ta 5d": 2, "the rest": 1}, "shares_of_the_lowest_empty_state_percent": {"V 3d": 81, "Ta 5d": 11, "O 2p": 7, "the rest": 1}}, "structure": {"cell": {"a": 4.642, "b": 5.591, "c": 5.062, "beta": 91.29}, "sites": [["Ta", "2e", 0, 0.1758, 0.25], ["V", "2f", 0.5, 0.6532, 0.25], ["O", "4g", 0.224, 0.1158, 0.5813], ["O", "4g", 0.2688, 0.3832, 0.091]], "relaxed_in": "r²SCAN+U (U = 1 eV on V)", "starting_structure": "a calculated one from the Alexandria database"}, "ground_state": {"method": "r²SCAN+U", "program": "our DFT code", "energy_above_hull_meV_per_atom": 0, "magnetic_order": "antiferromagnetic"}, "notes_on_the_results": {"notes": ["The remaining notes are on the crystal's structure and ground state.", "The electrons with a U may settle in several states, and this is the lowest that a search found in this cell."]}, "run_times": {"this_property": ["Our DFT code, r²SCAN+U single point with density of states (24 atoms, 75 k-points, 660-point k-mesh for the density of states, spin-polarised): 83 s on 16 vCPUs (AMD EPYC)."]}}